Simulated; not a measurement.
{"material": "HfAl", "structure_type": "CrB type", "space_group": "Cmcm (63)", "method": "Plane-wave PAW DFT, on a perfect, fully ordered crystal. r²SCAN, PBEsol and RPBE each relaxed it at 0 K within its space group, and searched its primitive cell for a lower electronic or magnetic state. Each keeps its own lattice. The main method is r²SCAN, whose lattice and moments any further method takes, with no such search. Spin–orbit coupling is left out unless it's named. Each film or square line is a flawless single crystal at 295 K, with the bulk's bands, and with walls that are assumed to scatter every electron diffusely. Grain boundaries, liners, surface states and confinement are left out, so the narrowest widths only show that model's limit. It's solved in the relaxation-time approximation, in which each state takes the transport time of the nearest patch of the Fermi surface in the bulk's full Boltzmann solution for scattering by phonons. A mean is over 192 evenly spread orientations, as for long grains in series.", "lab_check": "This model passed its lab check on elemental metals' films. With diffuse faces the main method differed from 16 measured rises in resistivity of thin single-crystal films, of 6 elemental metals and nearly all from one laboratory, by 39% on average (12 too low), where our limit for passing is 50%, and gave about half of the one magnet's. It differed from 12 less certain values by a factor of 1.5 on average. An earlier study of this model missed a stricter limit on more films. Lines are unchecked. No compound has a firm check.", "conventional_cell_by_method": {"r²SCAN": {"a_A": 3.2501, "b_A": 10.82, "c_A": 4.2713}, "PBEsol": {"a_A": 3.2163, "b_A": 10.7939, "c_A": 4.262}, "RPBE": {"a_A": 3.2793, "b_A": 10.9578, "c_A": 4.3289}}, "primitive_cell_in_r²SCAN": {"vectors_A": [[1.6251, -5.41, 0.0], [1.6251, 5.41, 0.0], [0.0, 0.0, 4.2713]], "fractional_sites": [["Hf", 0.8372, 0.1628, 0.25], ["Hf", 0.1628, 0.8372, 0.75], ["Al", 0.5702, 0.4298, 0.25], ["Al", 0.4298, 0.5702, 0.75]]}, "largest_difference_from_a_fuller_solution_on_the_Cartesian_axes_at_5_to_20_nm_percent": {"r²SCAN": 6.5, "PBEsol": 6.7, "RPBE": 6.7, "r²SCAN with spin–orbit coupling": 6.9}, "widths_nm": [2, 3, 4, 5, 7, 10, 15, 20, 30, 50], "mean_resistivity_uohm_cm": {"r²SCAN": {"bulk": 31.5, "film": [72.8, 59.9, 53.1, 48.8, 43.8, 39.9, 36.9, 35.5, 34.1, 33.0], "line": [118.0, 89.5, 74.8, 66.0, 55.8, 48.1, 42.2, 39.4, 36.6, 34.5]}, "PBEsol": {"bulk": 36.3, "film": [78.3, 65.0, 58.0, 53.7, 48.6, 44.7, 41.7, 40.2, 38.8, 37.8], "line": [123.0, 94.2, 79.6, 70.7, 60.5, 52.8, 47.0, 44.1, 41.4, 39.3]}, "RPBE": {"bulk": 36.4, "film": [78.8, 65.4, 58.3, 53.9, 48.8, 44.9, 41.8, 40.4, 39.0, 37.9], "line": [124.0, 95.1, 80.2, 71.2, 60.8, 53.1, 47.2, 44.3, 41.5, 39.4]}, "r²SCAN with spin–orbit coupling": {"bulk": 32.4, "film": [74.7, 61.5, 54.4, 50.1, 44.9, 41.0, 37.9, 36.5, 35.0, 33.9], "line": [121.0, 91.7, 76.7, 67.6, 57.2, 49.4, 43.4, 40.4, 37.6, 35.4]}}, "least_and_most_of_the_orientations_tried_in_r²SCAN_uohm_cm": {"film": {"5 nm": [18.2, 69.2], "10 nm": [16.0, 56.0], "20 nm": [15.0, 49.6]}, "line": {"5 nm": [22.1, 91.0], "10 nm": [18.0, 66.6], "20 nm": [16.0, 54.6]}}, "by_top_face_in_r²SCAN_uohm_cm": {"(001), with the current along [100]": {"film": {"5 nm": 18.2, "10 nm": 16.0, "20 nm": 15.0}, "line": {"5 nm": 22.1, "10 nm": 18.0, "20 nm": 16.0}}, "(001), with the current at right angles to [100]": {"film": {"5 nm": 63.5, "10 nm": 53.3, "20 nm": 48.3}, "line": {"5 nm": 90.4, "10 nm": 66.1, "20 nm": 54.2}}, "(100), with the current along [001]": {"film": {"5 nm": 51.3, "10 nm": 44.3, "20 nm": 40.4}, "line": {"5 nm": 62.9, "10 nm": 50.3, "20 nm": 43.4}}, "(100), with the current at right angles to [001]": {"film": {"5 nm": 67.7, "10 nm": 55.9, "20 nm": 49.6}, "line": {"5 nm": 90.4, "10 nm": 66.1, "20 nm": 54.2}}, "(010), with the current along [100]": {"film": {"5 nm": 18.2, "10 nm": 16.1, "20 nm": 15.1}, "line": {"5 nm": 22.1, "10 nm": 18.0, "20 nm": 16.0}}, "(010), with the current at right angles to [100]": {"film": {"5 nm": 48.8, "10 nm": 42.9, "20 nm": 39.7}, "line": {"5 nm": 62.9, "10 nm": 50.3, "20 nm": 43.4}}, "(110), with the current along [001]": {"film": {"5 nm": 51.9, "10 nm": 44.5, "20 nm": 40.5}, "line": {"5 nm": 63.3, "10 nm": 50.5, "20 nm": 43.5}}, "(110), with the current at right angles to [001]": {"film": {"5 nm": 67.0, "10 nm": 53.8, "20 nm": 47.2}, "line": {"5 nm": 86.7, "10 nm": 63.0, "20 nm": 51.4}}, "(101), with the current along [10-1]": {"film": {"5 nm": 51.3, "10 nm": 39.5, "20 nm": 33.5}, "line": {"5 nm": 62.4, "10 nm": 44.5, "20 nm": 35.9}}, "(101), with the current at right angles to [10-1]": {"film": {"5 nm": 69.2, "10 nm": 56.0, "20 nm": 49.5}, "line": {"5 nm": 91.0, "10 nm": 66.6, "20 nm": 54.6}}, "(011), with the current along [100]": {"film": {"5 nm": 18.2, "10 nm": 16.0, "20 nm": 15.0}, "line": {"5 nm": 22.1, "10 nm": 18.0, "20 nm": 16.0}}, "(011), with the current at right angles to [100]": {"film": {"5 nm": 61.4, "10 nm": 52.2, "20 nm": 47.4}, "line": {"5 nm": 86.8, "10 nm": 64.3, "20 nm": 53.0}}, "(111), with the current along [10-1]": {"film": {"5 nm": 50.8, "10 nm": 39.2, "20 nm": 33.4}, "line": {"5 nm": 62.8, "10 nm": 44.8, "20 nm": 36.1}}, "(111), with the current at right angles to [10-1]": {"film": {"5 nm": 66.8, "10 nm": 54.4, "20 nm": 48.1}, "line": {"5 nm": 88.7, "10 nm": 64.9, "20 nm": 53.2}}}, "mean_resistivity_of_a_10_nm_line": {"range_across_methods_as_percent_of_their_mean": 9.8, "over_copper's_in_the_same_functional": {"r²SCAN": 5.92, "PBEsol": 6.58, "RPBE": 6.12, "r²SCAN with spin–orbit coupling": 6.08}}, "mean_resistivity_of_a_5_nm_line": {"range_across_methods_as_percent_of_their_mean": 7.6, "over_copper's_in_the_same_functional": {"r²SCAN": 4.55, "PBEsol": 4.92, "RPBE": 4.61, "r²SCAN with spin–orbit coupling": 4.66}}, "run_times": ["r²SCAN relaxation of the crystal, with a search for lower electronic states, in the DFT code (4 atoms): 116 s on 16 vCPUs (AMD EPYC).", "PBEsol relaxation of the crystal, with a search for lower electronic states, in the DFT code (4 atoms): 92 s on 32 vCPUs (AMD EPYC).", "RPBE relaxation of the crystal, with a search for lower electronic states, in the DFT code (4 atoms): 88 s on 32 vCPUs (AMD EPYC).", "r²SCAN phonons and phonon-limited resistivity, in the DFT code (4 atoms): 1,575 s on 32 vCPUs (AMD EPYC).", "PBEsol phonons and phonon-limited resistivity, in the DFT code (4 atoms): 599 s on 32 vCPUs (AMD EPYC).", "RPBE phonons and phonon-limited resistivity, in the DFT code (4 atoms): 1,190 s on 32 vCPUs (AMD EPYC).", "r²SCAN with spin–orbit coupling phonons and phonon-limited resistivity, in the DFT code (4 atoms): 11,763 s on 32 vCPUs (AMD EPYC)."]}